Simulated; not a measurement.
{"formula": "KF", "space_group": "Fm-3m", "property": "a structure, formation energy and energy above competing phases from up to four learned potentials", "method": {"name": "a look by learned potentials, starting from the crystal as relaxed in r²SCAN", "program": "UPET 0.3.1; MACE 0.3.16; ASE 3.30", "run_in": "the learned potential PET-MAD", "as_run": ["Learned potentials relaxed the crystal again, with its symmetry kept, so the structure and all values here come from their relaxations and not from DFT's. They give no moments and no gap. This is PET-MAD's structure."], "in_general": "Up to four learned potentials, and not DFT, relax the crystal, its elements and its likeliest competing phases: PET-MAD 1.6 and PET-OMATPES, which learned r²SCAN, and PET-OMat and MACE-MPA-0, which learned PBE. The first that suits it gives the values. None has dispersion or tells magnetic orders apart. For nine in ten dense, nonmagnetic crystals, volume was within 1% of r²SCAN's, and energy above competing phases within 25 meV per atom. ASE relaxes each structure, and our own scripts compare their energies. A gas is taken as a solid, with a fixed correction to r²SCAN's gas in the potentials that learned that functional."}, "notes": ["potential | learned from | space group | volume (Å³ per atom) | formation energy (eV per atom) | height above the lowest mixture (meV per atom)", "Fixed settings of the potentials' relaxations of a crystal and its competing phases, unless a run says otherwise: BFGS moves the atoms and the cell together, in steps of up to 0.15 Å, until the forces are under 0.003 eV/Å or ten energies in a row lie within 0.04 meV per atom. It stops after 300 steps, or fewer in a cell of over 20 atoms, and has then settled only if its energy moved by under 2 meV per atom in the last fifth of those steps."], "structure": {"cell": {"a": 5.318}, "sites": [["K", "4a", 0, 0, 0], ["F", "4b", 0.5, 0.5, 0.5]], "relaxed_in": "r²SCAN", "starting_structure": "a measured one from the Crystallography Open Database"}, "values": {"volume_in_a_learned_potential_at_its_own_relaxed_structure_in_Å³_per_atom": 18.8, "formation_energy_in_a_learned_potential_at_its_own_relaxed_structures_in_eV_per_atom": -2.959, "energy_above_competing_phases_in_a_learned_potential_at_its_own_relaxed_structures_in_meV_per_atom": -534}, "notes_on_the_results": {"notes": ["Learned potentials relaxed the crystal again, with its symmetry kept, so the structure and all values here come from their relaxations and not from DFT's. They give no moments and no gap. This is PET-MAD's structure.", "Relaxed KF: space group Fm-3m, 2 atoms in the primitive cell, 18.80 Å³ per atom, 2.57 g/cm³", "{\"group\": \"Fm-3m\", \"cell\": {\"a\": 5.318}, \"sites\": [[\"K\", \"4a\", 0, 0, 0], [\"F\", \"4b\", 0.5, 0.5, 0.5]]}", "Neighbours: K has 6 F at 2.66 Å [KF₆ octahedron]. F has 6 K at 2.66 Å. The shortest K–K distance is 3.76 Å.", "PET-MAD | r²SCAN | Fm-3m | 18.80 | −2.959 | −534", "PET-OMATPES | r²SCAN | Fm-3m | 18.80 | −2.981 | −554", "PET-OMat | PBE | Fm-3m | 19.91 | −2.715 | −469", "MACE-MPA-0 | PBE | Fm-3m | 19.93 | −2.710 | −463", "Each potential's energies are on its own scale. It relaxed the elements too, and the listed phase that was likeliest to compete: one compound of another formula. In PET-MAD the energy above these competing phases is −534 meV per atom, which is the height above the mixture.", "In each potential, the lowest mixture is 92% K₅F₆ (from Alexandria, space group C2/m) and 8% elemental K (space group Im-3m), by atoms.", "Relaxing the crystal took 0 steps in PET-MAD, 0 steps in PET-OMATPES (from PET-MAD's result), 3 steps in PET-OMat and 2 steps in MACE-MPA-0."]}, "run_times": {"this_calculation": ["The learned potentials MACE-MPA-0, PET-MAD, PET-OMat and PET-OMATPES, relaxation in each, 6 runs: from 11 s (2 atoms) to 32 s (1 atom) on 4 vCPUs (AMD EPYC), summing to 2.0 min."]}}